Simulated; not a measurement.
{"formula": "C5H6ClN3O", "space_group": "Pnma", "property": "effective masses", "method": {"name": "r²SCAN+rVV10 without spin–orbit coupling or phonons, as the bare bands' conductivity masses, averaged over each edge's carriers at 300 K", "program": "The DFT code and BoltzTraP2 26.3.1"}, "notes": ["A carrier's mass is the harmonic mean over directions.", "The distance to the next band is the least at one k-point, among the states within 0.1 eV of the edge.", "Values are capped at 50 mₑ. A heavier mass is only rough, and the interpolation's noise can make it far too light.", "Coordinates of k are in the reciprocal axes of the conventional cell.", "The remaining notes are on the crystal's structure and ground state.", "In a crystal of molecules, the gap in r²SCAN+rVV10 was typically 35 to 45% narrower than by G₀W₀ in our tests."], "values": {"electron_mass_mₑ": 5.8, "electron_masses_by_direction_mₑ": {"along b": 2.3, "along a": 21, "along c": 27}, "electron_density_of_states_mass_mₑ": 6.3, "effective_density_of_conduction_states_at_300_K_per_cm3": 3.9e+20, "conduction_bottom_at": "Γ", "distance_to_the_next_conduction_band_eV": 0.0, "hole_mass_mₑ": 6.3, "hole_masses_by_direction_mₑ": {"along a": 2.5, "along c": 19, "along b": "over 50"}, "hole_density_of_states_mass_mₑ": 12, "effective_density_of_valence_states_at_300_K_per_cm3": 1.1e+21, "valence_top_at": "zone-boundary point k = (0, 0.5, 0)", "distance_to_the_next_valence_band_eV": 0.0}, "structure": {"cell": {"a": 7.514, "b": 6.434, "c": 13.621}, "sites": [["C", "4c", 0.0992, 0.25, 0.2411], ["C", "4c", 0.1075, 0.25, 0.0682], ["C", "4c", 0.1119, 0.25, 0.9056], ["C", "4c", 0.1524, 0.25, 0.5168], ["C", "4c", 0.3498, 0.25, 0.5166], ["H", "4c", 0.099, 0.25, 0.5909], ["H", "4c", 0.1998, 0.25, 0.2984], ["H", "8d", -0.0165, 0.6112, 0.7549], ["H", "8d", 0.1042, 0.1138, 0.477], ["O", "4c", 0.1995, 0.25, 0.1503], ["N", "4c", 0.2074, 0.25, 0.9864], ["N", "4c", 0.4304, 0.25, 0.4291], ["N", "4c", 0.4358, 0.25, 0.6029], ["Cl", "4c", 0.23, 0.25, 0.7967]], "relaxed_in": "r²SCAN+rVV10", "starting_structure": "a measured one from the Crystallography Open Database"}, "ground_state": {"method": "r²SCAN+rVV10", "program": "dft", "energy_above_hull_meV_per_atom": 288, "magnetic_order": "none"}, "notes_on_the_results": {"notes": ["Holes, whose edge lies at the zone-boundary point k = (0, 0.5, 0): 2.45 mₑ along a, 19.4 along c and 74 along b, with a harmonic mean of 6.34. Their density-of-states mass, with all bands and valleys, is 12.2 mₑ. Two bands meet at the edge, to within 5 meV."], "on_the_method": {"known_error": "We have no test on crystals of molecules or on bands as narrow as its electrons' and holes', whose masses depend strongly on the functional, and whose real carriers often hop as small polarons."}}, "run_times": {"this_property": ["r²SCAN+rVV10 single point with band energies, 6 runs (64 atoms, 18 k-points): from 8 s (bands at 24 k-points) to 1.8 min (bands at 320 k-points) on 16 vCPUs, summing to 4.0 min.", "BoltzTraP2, band interpolation and Boltzmann transport (64 atoms, 16 bands, 313 irreducible k-points): 5 s on 4 vCPUs (AMD EPYC).", "Together these used 64 vCPU-minutes."]}}